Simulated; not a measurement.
{"formula": "Fe3Sn2", "space_group": "R-3m", "property": "surface energy and work function", "of": {"face": "(1 0 -1 1)", "termination": "Sn, with Fe at 0.10 Å beneath it as cut"}, "method": {"name": "r²SCAN on a slab", "program": "dft", "known_error": "In our r²SCAN tests on four faces of Fe and Ni, work functions were 0.25 to 1.0 eV too low, and Fe's mean surface energy matched measurement; other magnets' are untested."}, "notes": ["The slab was started in the crystal's magnetic order, and no other was tried at the face.", "The surface stress is rough: in our test on one face of a metal, it went from 0.8 to 1.9 N/m with the mesh and the thickness.", "The moments are sizes, for each element's outermost atoms, however deep those lie. Each is within a sphere whose radius is about 0.4 of its atom's shortest bond, so a change in that bond at the face changes the value by that alone.", "The cut breaks 21.9 Fe–Sn (2.67 to 2.81 Å), 11.0 Fe–Fe (2.77 Å) and 2.7 Sn–Sn (3.08 Å) bonds per nm², for the two new faces together.", "The slab is bare and stoichiometric. A learned potential (PET-OMat) chose its cut and starting positions, from which r²SCAN relaxed it. A reconstruction may have been missed, and no other thickness was tried.", "The values leave out spin–orbit coupling.", "The remaining notes are on the crystal's structure and ground state.", "r²SCAN puts the magnetic metals Cr, Fe and Co too low in energy beside many of their compounds, so one that has been made can seem unstable, most of all where that element is among its competing phases. r²SCAN puts grey tin, the reference for Sn, about 0.1 eV per atom too far below white tin, the metal (against the real difference in Mehl et al., arXiv:2010.07168). So a metal's formation energy can be about 0.1 eV too high for each Sn atom, as our fit to measured intermetallics also finds, with a wide scatter. That changes its energy above the hull only where elemental Sn is a competing phase.", "r²SCAN can give a metal moments that are too large, or that the real one lacks, and can choose the wrong order."], "caution": "The crystal's structure or ground state is in some doubt; see the notes after the results.", "structure": {"cell": {"a": 5.326, "c": 20.006}, "sites": [["Fe", "18h", 0.1598, 0.8402, 0.4469], ["Sn", "6c", 0, 0, 0.1043], ["Sn", "6c", 0, 0, 0.3303]], "relaxed_in": "r²SCAN", "starting_structure": "a calculated one from the Materials Project", "slab": {"atoms": 30, "thickness_A": 13.5, "surface_cell": {"a": 5.33, "b": 7.34, "gamma": 111.3}}}, "values": {"surface_energy_J_per_m2": 1.05, "work_function_eV": 4.58, "tensile_surface_stress_averaged_over_directions_N_per_m": 2.1, "outer_atoms_move_out_from_slab_middle_A": {"Sn": 0.25}, "moment_within_spheres_of_topmost_atoms_μB": {"Fe": 2.89}, "their_moment_within_spheres_in_the_crystal_μB": {"Fe": 2.64}}, "ground_state": {"method": "r²SCAN", "program": "dft", "energy_above_hull_meV_per_atom": 70, "magnetic_order": "ferromagnetic"}, "notes_on_the_results": {"notes": ["The remaining notes are on the crystal's structure and ground state.", "Learned potentials relaxed some other structures of this formula and put them higher, and DFT didn't calculate them, so one may still be lower."]}, "run_times": {"this_property": ["The learned potential PET-OMat, first guess at the structure, which DFT may not use (10 atoms): 10 s on 4 vCPUs (Intel Xeon).", "The learned potential PET-OMat, screening and relaxations of candidate slabs, 3 runs (at most 96 atoms): from 33 s (1 face) to 2.2 min (13 faces) on 16 vCPUs (Intel Xeon), summing to 3.4 min.", "r²SCAN relaxation in a fixed cell, 4 runs (spin-polarised, cell with vacuum): from 2.4 min (20 atoms, 49 k-points, 4 steps) to 12 min (30 atoms, 49 k-points, 11 steps) on 16 vCPUs (AMD EPYC), summing to 29 min.", "r²SCAN single point, 7 runs (spin-polarised): from 41 s (20 atoms, 121 k-points, cell with vacuum) to 7.6 min (30 atoms, 121 k-points, cell with vacuum) on 16 vCPUs (AMD EPYC), summing to 32 min.", "Together these used 17 vCPU-hours.", "These runs were for 4 cuts of its faces together."]}}